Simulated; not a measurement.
{"step": "Al(CH3CH(CH2)CH3)3Br* → Al(CH3CH(CH2)CH3)3* + Br*", "abbreviations": {"CH3CH(CH2)CH3": "isobutyl, C4H9"}, "face": "D0₂₃-ZrAl₃(110)", "about": "Part of a network of reactions for the thermal atomic layer deposition of ZrAl3 on itself. The slab was cut from the crystal at rev-vdW-DF2's lattice (a = 4.007, c = 17.296 Å), and is 8.6 Å thick, with its lowest 57% of atoms held and Al outermost. In rev-vdW-DF2 it had the lowest surface energy of 26 endings of 5 low-index faces that aren't polar, each in its smallest cell, at chemical potentials midway between those of the film's equilibria with its two neighbouring solids. In rev-vdW-DF2's tests of this slab with Cl, CO and an adatom, a finer k-mesh than the energies' moved an energy of adsorption by up to 0.03 eV (1.9%), a wider cell (where the site was the same) by 0.01 eV (0.7%), and more held layers by 0.05 eV (3.6%), where the percentages are of those energies' mean size. The film is taken to be this form of the crystal, though it may grow in another, or be amorphous.", "method": "Plane-wave PAW DFT in our DFT code. rev-vdW-DF2 made the structures and vibrations, from starts that learned potentials proposed, and r²SCAN+rVV10, optB88-vdW and RPBE are single points on those structures. optB88-vdW is close kin to rev-vdW-DF2, so their agreement shows little, and RPBE has no dispersion, so it binds large fragments too weakly. A star marks what is adsorbed. Each fragment is alone in its cell on a clean face, where a film that grows is crowded and rough. Energies are electronic, with no zero-point energy unless they say so. The slab is Al110Zr30, with its lowest 80 atoms held, in a cell of 2.45 nm² by 30 Å, with a dipole correction. Its k-mesh is 2×2 shifted for structures and 2×2 shifted for energies, which are extrapolated from a Gaussian smearing of 0.2 eV. Each energy had a search for lower electronic states. rev-vdW-DF2's also tested for a magnet, and the other methods have spin only where it found one. Wavenumbers are with the slab held still, so by the reduced mass the stretch of a bond to one of its atoms is too low, by up to about half where that atom is much the lighter. Reactants and products are each at their lowest found, and apart, from runs that aren't among those timed here. For a metal complex that any cycle doses, a whole silane, H2, O2, O3 and N2O, that is only among the forms in which it lands from the gas. Atoms count as bonded within 1.22 times the sum of their covalent radii plus 0.1 Å, and hollows of different stacking aren't told apart.", "search": "The learned potential PET-MAD began 18 scans and 40 guesses with the bonds half made, and refined the lowest, which it also tried at 24 other places. Another learned potential climbed from 32 copies of the lowest tops. DFT tried 5 of the lowest paths, and a lower one may exist. Moves between sites and conformers are taken to be faster than the step. One calculator jumped between all these structures, which is the likely cause of any warning on its trajectory's energy.", "known_errors": ["Against 15 barriers of small molecules on Ru, Rh, Ir and NiAl, derived from measurements (three are those of functionals that match molecular beams, one of them RPBE), the mean absolute error was 0.41 eV (46% of the mean size) in rev-vdW-DF2, 0.50 (55%) in r²SCAN+rVV10, 0.35 (39%) in optB88-vdW and 0.16 (18%) in RPBE. On average rev-vdW-DF2 put the 7 from the gas 0.56 eV (77%) too low, the 5 splittings on the surface 0.29 eV (31%) too low and the 3 recombinations 0.28 eV (22%) too high. In rev-vdW-DF2, 29 differences between them of over 0.2 eV (0.87 on average) were 58% off, and 86% had the right sign. So rev-vdW-DF2 missed our pass mark (0.2 eV and 25%, with differences under 50% off and 85% right in sign). RPBE met it. Trends between faces are barely tested. No measured case had a halogen, a precursor or a large ligand, or was on Mo or a silicide.", "In all 26 whole reactions that were checked against tabulated enthalpies (of metal halides, carbonyls and RuO₄), all four methods put the way from the gaseous precursor to the film too far uphill, by a mean 1.6 to 1.9 eV a molecule (47% to 57% of the mean size). Their spread doesn't show this error, and how it's shared among the steps is unknown.", "A random 162 steps were searched again on PET-MAD alone, about three times as hard and from another seed. In rev-vdW-DF2 its top was over 0.1 eV lower (about 14% of a typical barrier) in 24, and that much higher in 11. Only 10 of the lower ones were converged saddles that lead to the products, and those were at most 0.5 eV lower.", "As a test of the program alone, VASP made r²SCAN+rVV10 single points on the same structures for 1099 steps of smaller fragments without spin. Its barriers differed from our DFT code's by a mean 0.004 eV (0.6% of their mean size), and by at most 0.03."], "outcome": "In DFT a rough band between a minimum of the reactants and one of the products showed no saddle above both, so the top is the highest minimum on it.", "top_above_the_reactants_eV": {"rev-vdW-DF2": 0.19, "r²SCAN+rVV10": 0.27, "optB88-vdW": 0.2, "RPBE": 0.07, "range": "0.20 eV, 110% of their mean size (0.08 eV without RPBE)"}, "rates": {"about": "By transition-state theory, at kT/h over the highest in free energy of the top and the two sides, with no tunnelling, diffusion or count of equivalent paths. Where two fragments meet, a constant is per site, and is to be multiplied by both coverages. The adsorbate's atoms vibrate harmonically on a rigid slab, with imaginary modes and those under 50 cm⁻¹ raised to that, which understates the entropy of what is loosely bound.", "°C": [200, 300, 400], "forward": {"rev-vdW-DF2_zero_point_change_to_the_top_eV": 0.01, "rev-vdW-DF2_prefactor_over_the_top_at_300_°C_per_s": "1.8e+14", "log10_rate_constant_per_s": {"rev-vdW-DF2": [12.1, 12.6, 12.9], "r²SCAN+rVV10": [11.2, 11.8, 12.3], "optB88-vdW": [12.0, 12.5, 12.8], "RPBE": [13.0, 13.1, 13.1], "range": [1.8, 1.3, 0.8], "range_without_RPBE": [0.9, 0.8, 0.6]}}}, "in_rev-vdW-DF2": {"apart": {"Al(CH3CH(CH2)CH3)3Br*": "Br to 1 Al", "Br*": "Br to 2 Al"}, "along_the_path": {"before": {"eV_against_the_top_on_the_structures_mesh": -0.18, "parting_Al1–Br2_Å": 2.84, "bonded": "Br to 2 Al"}, "top": {"eV_against_the_top_on_the_structures_mesh": 0.0, "parting_Al1–Br2_Å": 4.82, "bonded": "Br to 2 Al"}, "after": {"eV_against_the_top_on_the_structures_mesh": 0.0, "parting_Al1–Br2_Å": 4.82, "bonded": "Br to 2 Al"}}, "at_the_top": {"bonds_to_the_slab_Å": {"Br2–Al(s)": [2.55, 2.56]}, "own_bonds_Å": {"Al1–C3": 1.98, "C3–C6": 1.55, "C6–C8": 1.53, "C6–C12": 1.53, "Al1–C16": 1.98, "C16–C19": 1.54, "C19–C21": 1.53, "C19–C25": 1.53, "Al1–C29": 2.0, "C29–C32": 1.54, "C32–C34": 1.53, "C32–C38": 1.53}, "bader_charge_e": -0.95, "bader_charges_e": {"Al1": 2.22, "Br2": -0.81, "C3": -0.69, "C6": 0.09, "C8": 0.03, "C12": 0.02, "C16": -0.68, "C19": 0.08, "C21": 0.01, "C25": 0.02, "C29": -0.69, "C32": 0.08, "C34": 0.02, "C38": 0.02}, "work_function_eV": {"clean": 4.21, "with_it": 4.08}, "largest_move_of_a_slab_atom_Å": 0.14, "wavenumbers_cm-1": "16 28 31 33 35 41 47 52 55 63 69 72 76 80 88 109 126 142 171 184 234 241 244 251 256 266 278 294 339 350 362 373 386 404 416 466 543 607 630 647 698 724 787 795 800 892 892 897 926 928 931 937 938 943 963 986 997 1000 1037 1049 1131 1138 1143 1154 1158 1164 1180 1180 1187 1286 1290 1295 1305 1308 1313 1345 1346 1346 1362 1365 1366 1387 1388 1392 1419 1421 1427 1430 1432 1437 1441 1444 1444 1446 1450 1454 2781 2817 2824 2881 2890 2893 2893 2895 2900 2903 2915 2925 2929 2933 2938 2962 2963 2964 2974 2985 2985 2991 2993 2995 2996 2996 3001", "structure_Å": "Al1 0.00 0.00 4.33; Br2 1.67 3.91 2.07; C3 1.34 0.60 5.66; H4 0.78 0.93 6.56; H5 1.94 -0.26 6.00; C6 2.30 1.73 5.23; H7 1.70 2.57 4.84; C8 3.12 2.25 6.41; H9 3.75 1.45 6.83; H10 3.78 3.08 6.11; H11 2.46 2.61 7.22; C12 3.24 1.28 4.11; H13 2.70 0.97 3.20; H14 3.86 0.42 4.44; H15 3.93 2.09 3.82; C16 -1.94 0.35 4.51; H17 -2.47 -0.63 4.53; H18 -2.18 0.84 5.46; C19 -2.50 1.20 3.35; H20 -2.23 0.70 2.39; C21 -1.85 2.59 3.34; H22 -0.75 2.53 3.23; H23 -2.21 3.20 2.51; H24 -2.06 3.12 4.28; C25 -4.02 1.31 3.39; H26 -4.35 1.80 4.32; H27 -4.50 0.32 3.33; H28 -4.41 1.92 2.55; C29 0.48 -0.99 2.66; H30 -0.47 -1.05 2.09; H31 1.17 -0.33 2.09; C32 1.07 -2.40 2.82; H33 1.08 -2.89 1.82; C34 2.52 -2.37 3.31; H35 2.59 -1.96 4.33; H36 2.95 -3.39 3.33; H37 3.16 -1.74 2.67; C38 0.19 -3.26 3.72; H39 0.18 -2.87 4.76; H40 -0.85 -3.28 3.36; H41 0.55 -4.30 3.77; Al(s) 2.96 3.06 0.02; Al(s) 0.34 4.67 0.02"}}, "notes": ["Al(CH3CH(CH2)CH3)3* has no energy, as it relaxed to Al(CH3CH(CH2)CH3)* + 2 CH3CH(CH2)CH3*.", "Whatever has over nine atoms other than H is in a wider cell than the rest. Each energy is taken against its own cell's clean slab."], "run_times": ["a search for a fragment's poses with the learned potential PET-MAD (181 atoms): 2,480 s on 16 vCPUs (Intel Xeon).", "a search for a step's saddles with the learned potential PET-MAD (181 atoms): 3,026 s on 16 vCPUs (AMD EPYC).", "rev-vdW-DF2 search for a saddle and its ends in our DFT code, with the learned potential PET-MAD choosing the steps, 2 runs (181 atoms): 2,800 to 5,902 s each on 16 vCPUs (AMD EPYC, Intel Xeon).", "rev-vdW-DF2 relaxation of a slab in our DFT code (140 atoms): 65 s on 16 vCPUs (AMD EPYC).", "rev-vdW-DF2 single point on a slab in our DFT code, with a search for lower electronic states, 3 runs (140 to 181 atoms): 97 to 773 s each on 16 vCPUs (Intel Xeon).", "r²SCAN+rVV10 single point on a slab in our DFT code, with a search for lower electronic states, 2 runs (140 to 181 atoms): 175 to 187 s each on 16 vCPUs (AMD EPYC).", "optB88-vdW single point on a slab in our DFT code, with a search for lower electronic states, 2 runs (140 to 181 atoms): 56 to 228 s each on 16 vCPUs (AMD EPYC, Intel Xeon).", "RPBE single point on a slab in our DFT code, with a search for lower electronic states, 2 runs (140 to 181 atoms): 41 to 54 s each on 16 vCPUs (AMD EPYC).", "searches for saddles and their ends with a learned potential, and not DFT (181 atoms): 30 s on one shared H100.", "rev-vdW-DF2 force constants of an adsorbate by finite differences in our DFT code, 7 runs (181 atoms): 1,212 to 5,612 s each on 16 vCPUs (AMD EPYC, Intel Xeon)."]}